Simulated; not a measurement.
{"formula": "CsAsO3", "space_group": "P2_1/c", "property": "refractive index and optical absorption", "method": {"name": "r²SCAN by independent particles, moved to HSE06's gap, without excitons, local fields, phonons or spin–orbit coupling", "program": "dft", "known_error": "In our tests on 54 crystals with direct gaps over 1.2 eV, it missed the refractive index measured below the gap by 3% on average, while Abbe numbers were about a quarter too high, and absorption near the edge was often only half the measured."}, "notes": ["The remaining notes are on the crystal's structure and ground state.", "The gap in r²SCAN is typically 20 to 30% too narrow, by our tests."], "values": {"refractive_index_at_long_wavelengths": 1.64, "electronic_permittivity": 2.69, "refractive_index_at_589_nm": 1.66, "refractive_index_at_589_nm_by_polarisation": {"along b": 1.64, "at 53° from a": 1.66, "at 30° from c": 1.67}, "birefringence_at_long_wavelengths": 0.031, "birefringence_at_589_nm": 0.031, "abbe_number": 50, "onset_of_direct_absorption_at_1_per_μm_eV": 5.92, "onset_above_band_gap_eV": 0.38, "onset_of_direct_absorption_at_10_per_μm_eV": 6.46, "direct_absorption_at_589_nm_per_μm": 0, "efficiency_of_an_ideal_solar_cell_0.5_μm_thick_by_direct_absorption_percent": 0.0}, "structure": {"cell": {"a": 6.995, "b": 4.503, "c": 14.127, "beta": 113.14}, "sites": [["Cs", "4e", 0.1869, 0.145, 0.4072], ["As", "4e", 0.3595, 0.507, 0.6777], ["O", "4e", 0.1477, 0.1545, 0.1757], ["O", "4e", 0.3646, 0.6707, 0.5751], ["O", "4e", 0.4283, 0.7443, 0.2836]], "relaxed_in": "r²SCAN", "starting_structure": "a guess, made by putting other elements into another crystal's structure, and relaxing or resizing it with learned potentials"}, "ground_state": {"method": "r²SCAN", "program": "dft", "energy_above_hull_meV_per_atom": 0, "magnetic_order": "none"}, "notes_on_the_results": {"notes": ["Every transition is moved up by 1.17 eV, which makes the least direct gap 5.61 eV, as in HSE06. The band gap in HSE06 is 5.54 eV, and without phonons nothing is absorbed between the two.", "The transition across r²SCAN's least direct gap, at Γ, is forbidden or nearly so: its Kane energy 2|p|²/m is under 0.01 eV. The first transition at that point whose mean Kane energy is 1 eV or more lies 0.30 eV higher.", "Direct absorption that is under 1 per μm, but can still matter in a thick piece, begins at the least direct gap of 5.61 eV.", "Some polarisation reaches 1 per μm at 5.89 eV, and at 6.23 eV all of them do, a spread of 0.34 eV. The first polarisation lies along b and the last at 32° from a, 90° apart.", "Up to 13 eV, the mean ε₂, smoothed by 0.1 eV, has peaks of 2.1 at 8.1 eV, 2.2 at 9.8 eV and 2.4 at 11.4 eV.", "The onsets share the error of HSE06's gap. In our tests on crystals other than halides to which it gave 4 to 6 eV, HSE06 missed 14 measured band gaps by 0.4 eV on average, nearly always too narrow, and 28 edges of absorption by as much, either way."]}, "run_times": {"this_property": ["HSE06 single point with band energies (20 atoms, 18 k-points, bands at 7 k-points): 12 s on 16 vCPUs (AMD EPYC).", "r²SCAN single point with independent-particle optics (20 atoms, 48 k-points, 24-point k-mesh for the optics, 163 bands, k·p interpolation between the k-points): 1.8 min on 4 vCPUs (Intel Xeon).", "r²SCAN single point with independent-particle optics (20 atoms, 48 k-points, 1 k-point for the optics, 42 empty bands): 47 s on 4 vCPUs (Intel Xeon).", "Together these used 13 vCPU-minutes."]}}